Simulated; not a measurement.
{"material": "amorphous SiO₂/largely crystalline HfO₂ with an oxide layer of 75% Mg and 25% W", "family": "dipole layers between amorphous silica and largely crystalline hafnia", "design": {"dopant": "Mg", "codopant": "W", "share": 25}, "added_cations_1e14_per_cm2": {"Mg": 5.44, "W": 1.81}, "method": "Learned potentials made this structure. NEP89 quenched the two films, and PET-MAD relaxed them, and then, with every mass set to 25 u, melted the middle of the stack at 5000 K, held it at 3200 K for 4.5 ps, cooled it to 1400 K in 9 ps and then to 100 K, and relaxed it. r²SCAN at 500 eV (PAW, Γ point, dipole correction) then relaxed it for up to 12 steps, towards 0.12 eV/Å. Atoms tagged 0 stayed where the potentials put them, and those tagged 2 moved as one body. The undoped stacks' and crystalline oxides' values were calculated beforehand in the DFT code, with the same PAW files. A threshold shift is the vacuum step of a blank, which is the same stack with a layer of HfO₂, less this stack's.", "check_against_measurements": "This method missed its check: for six elements, differences between mean shifts were 0.32 V off, where 0.25 was allowed and predicting no change gives 0.44. That supports a large change's direction, and not its size. The other quantities are unchecked. No measured shift was compared for W.", "limits": "There is no silicon channel, gate metal or fixed charge, and the layer was put at the interface by hand. The potentials have no explicit long-range electrostatics. PET-MAD's energies favour large dipoles more than r²SCAN's do, so it probably exaggerates differences between layers. The slab's free faces can set its gap. The melt's height is fixed by an assumed volume for each oxide, which the added thickness mostly repeats.", "note": "This is one small glass. Its step scatters from glass to glass by 0.6 to 1.2 V, depending on the layer, so only the mean of many is a prediction. A state's shares are as the DFT code divides it among the atoms, and another division would give other shares.", "zero_of_the_shifts": "The blank only adds HfO₂ to HfO₂, which should shift nothing, yet its vacuum step lies 0.26 ± 0.05 V from that of the stack with no layer, for an unknown cause. So the zero of these shifts is unsure by about that much, and those from the blank were mostly more negative than the measured ones. This layer's mean shift is negative from the blank and positive from the stack with no layer, so the calculation doesn't show which way it moves a threshold.", "threshold_shift_of_all_cells_V": {"mean": -0.252, "standard_error": 0.067, "cells": 127, "mean_from_the_stack_with_no_layer": 0.016}, "r2SCAN": {"vacuum_step_hafnia_less_silica_eV": -1.137, "slab_gap_eV": 2.787, "highest_filled_state_shares": {"O": 0.96, "Si": 0.0, "Hf": 0.04, "Mg": 0.0, "W": 0.0}, "lowest_empty_state_shares": {"O": 0.39, "Si": 0.03, "Hf": 0.02, "Mg": 0.0, "W": 0.57}, "threshold_shift_V": -0.488, "largest_force_left_eV_per_angstrom": 0.117, "dopants": {"Mg": {"effective_coordination_number": 4.16, "oxygen_bond_angstrom": 2.03, "share_of_its_oxygens_on_Si": 0.24, "share_of_its_oxygens_on_Hf": 0.81}, "W": {"effective_coordination_number": 4.92, "oxygen_bond_angstrom": 1.854, "share_of_its_oxygens_on_Si": 0.55, "share_of_its_oxygens_on_Hf": 0.45}}, "Si_O_Si_bridges": 41, "oxygens_on_one_Si": 14, "O_O_bonds": 0}, "structure_from_the_learned_potentials": {"cell_angstrom": [10.5, 10.5, 29.0], "elements": "O Si O O O O O O O O O O O Si Si Si O O Si Si O O O O Si Si O Si Si O Si O Si O O O O Si O Si Si O O O Si O O O O O Si O O O O O O O Si O Si O Si O O Si Si Si Si O O O O Hf O O O Hf O O O Hf O O Hf O O Hf Hf O O Hf O O O O Hf O O O O Hf Hf O Hf O Hf Hf O Hf O O O Hf O O Hf O O Hf O O O Hf Hf O Hf O O O O Hf Hf O O Hf O O O O O Hf O O O Mg O O Mg O O O Mg Mg W O O O O O W O Mg Mg", "tags": "10011000111011110011001000001110011011000111110101101001111000011100110012112122211122112221111112212122222121121222112122112111221221122111222111111111111111111111", "positions_angstrom": [[4.37, 10.267, 13.154], [8.002, 7.991, 6.315], [7.133, 3.147, 7.686], [7.905, 6.641, 9.785], [1.699, 4.538, 10.674], [8.863, 3.274, 5.778], [6.727, 7.056, 5.928], [1.797, 2.548, 8.765], [10.094, 5.213, 11.99], [5.519, 7.144, 12.754], [1.553, 7.166, 10.824], [3.029, 1.208, 6.851], [8.925, 0.522, 11.694], [3.389, 9.395, 14.127], [0.672, 3.988, 11.807], [1.992, 8.532, 11.598], [7.755, 9.486, 5.653], [6.931, 1.698, 5.429], [5.162, 5.814, 11.957], [9.785, 3.668, 16.143], [6.109, 5.636, 8.061], [7.339, 0.576, 7.789], [7.908, 3.091, 12.548], [2.779, 5.827, 8.666], [5.842, 5.8, 6.474], [6.678, 1.872, 8.556], [9.803, 2.257, 8.234], [6.895, 0.259, 6.231], [4.588, 9.064, 9.835], [7.384, 8.593, 16.043], [9.588, 6.331, 13.037], [10.271, 7.116, 8.446], [10.006, 3.238, 6.915], [0.329, 9.549, 19.823], [5.573, 4.531, 12.931], [5.298, 10.439, 6.233], [6.013, 5.365, 10.655], [7.708, 1.742, 11.61], [10.113, 4.796, 7.361], [2.876, 5.554, 7.067], [8.895, 7.682, 9.104], [7.296, 2.007, 10.062], [6.261, 3.374, 15.197], [5.651, 9.81, 10.825], [5.805, 10.182, 12.411], [10.482, 2.804, 10.851], [8.03, 8.326, 7.9], [3.682, 5.919, 11.344], [1.516, 6.285, 6.482], [6.9, 9.362, 13.326], [10.036, 10.123, 10.752], [4.183, 9.732, 8.398], [4.385, 8.55, 15.113], [0.881, 2.665, 6.266], [4.234, 6.1, 6.343], [9.23, 8.908, 10.102], [0.729, 9.578, 11.709], [3.206, 9.058, 10.666], [2.45, 5.888, 10.293], [3.01, 3.944, 6.873], [10.464, 6.344, 7.022], [6.355, 4.455, 5.659], [4.367, 0.51, 7.436], [1.291, 3.497, 13.192], [0.299, 0.515, 9.678], [6.33, 6.376, 9.463], [2.219, 2.569, 7.185], [7.271, 3.165, 6.073], [0.379, 2.109, 9.434], [5.312, 7.649, 9.504], [9.401, 7.14, 6.016], [5.075, 1.674, 8.339], [5.576, 1.526, 18.011], [9.043, 9.788, 23.143], [9.15, 6.999, 18.015], [8.484, 1.28, 17.657], [5.542, 8.324, 21.75], [9.078, 5.535, 19.393], [2.043, 0.547, 21.563], [2.043, 3.072, 21.751], [7.293, 0.581, 23.519], [5.606, 0.118, 19.433], [7.503, 9.626, 19.372], [0.399, 4.432, 19.284], [7.292, 7.205, 22.04], [3.791, 5.832, 23.511], [0.565, 4.758, 16.271], [2.068, 5.484, 19.527], [2.043, 9.789, 23.144], [3.794, 8.64, 23.571], [9.041, 0.541, 21.56], [3.799, 8.188, 18.249], [9.045, 3.832, 17.59], [1.868, 6.63, 17.772], [0.235, 1.635, 19.893], [7.102, 6.83, 19.724], [0.855, 0.153, 16.203], [3.793, 0.582, 23.514], [2.043, 8.322, 21.752], [3.776, 9.574, 19.754], [5.543, 5.798, 21.558], [6.198, 7.84, 14.61], [3.792, 1.957, 22.044], [9.042, 3.067, 21.755], [5.543, 4.541, 23.14], [7.29, 3.391, 23.57], [3.791, 7.208, 22.041], [7.227, 2.725, 18.282], [7.292, 8.639, 23.566], [0.344, 8.157, 18.333], [3.709, 1.605, 19.905], [0.294, 3.388, 23.57], [5.787, 4.13, 17.754], [5.544, 9.79, 23.143], [9.044, 8.318, 21.752], [0.29, 5.83, 23.52], [9.121, 0.269, 19.427], [4.927, 6.475, 17.604], [9.046, 5.791, 21.559], [2.1, 0.284, 19.496], [2.037, 5.796, 21.561], [3.793, 3.391, 23.569], [3.636, 4.347, 19.208], [4.841, 4.905, 16.209], [0.292, 7.202, 22.045], [9.436, 7.863, 12.775], [5.552, 5.474, 19.385], [9.786, 10.45, 14.974], [0.293, 8.638, 23.571], [7.292, 5.832, 23.511], [3.779, 6.905, 19.877], [2.042, 4.54, 23.143], [7.292, 1.954, 22.045], [9.926, 9.824, 17.561], [7.405, 4.336, 19.601], [0.293, 1.953, 22.044], [5.542, 3.074, 21.749], [1.905, 1.425, 17.794], [0.781, 8.126, 16.039], [7.354, 1.64, 19.964], [5.545, 0.548, 21.562], [9.043, 4.539, 23.143], [0.29, 0.579, 23.515], [3.424, 3.511, 16.205], [2.384, 10.368, 14.97], [8.391, 10.245, 16.351], [2.51, 8.411, 13.143], [2.1, 9.332, 17.835], [1.92, 3.24, 14.985], [8.092, 5.816, 13.499], [8.801, 3.87, 14.931], [2.951, 6.109, 15.308], [3.807, 2.587, 18.091], [0.445, 2.729, 18.326], [7.147, 4.218, 13.906], [5.474, 9.114, 17.998], [0.284, 6.234, 14.238], [6.238, 5.844, 15.086], [6.428, 1.166, 12.388], [0.338, 6.882, 19.96], [1.282, 6.428, 15.746], [0.287, 2.356, 16.081], [7.255, 8.076, 18.076], [8.974, 9.586, 13.414]]}, "structure_after_r2SCAN": {"cell_angstrom": [10.5, 10.5, 29.0], "elements": "O Si O O O O O O O O O O O Si Si Si O O Si Si O O O O Si Si O Si Si O Si O Si O O O O Si O Si Si O O O Si O O O O O Si O O O O O O O Si O Si O Si O O Si Si Si Si O O O O Hf O O O Hf O O O Hf O O Hf O O Hf Hf O O Hf O O O O Hf O O O O Hf Hf O Hf O Hf Hf O Hf O O O Hf O O Hf O O Hf O O O Hf Hf O Hf O O O O Hf Hf O O Hf O O O O O Hf O O O Mg O O Mg O O O Mg Mg W O O O O O W O Mg Mg", "tags": "10011000111011110011001000001110011011000111110101101001111000011100110012112122211122112221111112212122222121121222112122112111221221122111222111111111111111111111", "positions_angstrom": [[4.37, 9.954, 13.178], [8.002, 7.991, 6.315], [7.133, 3.147, 7.686], [7.878, 6.66, 9.797], [1.422, 4.464, 10.591], [8.863, 3.274, 5.778], [6.727, 7.056, 5.928], [1.797, 2.548, 8.765], [9.749, 4.853, 11.876], [5.366, 6.849, 12.586], [1.465, 7.047, 10.745], [3.029, 1.208, 6.851], [8.942, 0.404, 11.652], [3.409, 8.959, 14.05], [0.481, 3.784, 11.736], [1.94, 8.381, 11.518], [7.755, 9.486, 5.653], [6.931, 1.698, 5.429], [5.032, 5.518, 11.799], [9.392, 3.271, 16.079], [6.109, 5.636, 8.061], [7.339, 0.576, 7.789], [7.796, 2.915, 12.459], [2.779, 5.827, 8.666], [5.842, 5.8, 6.474], [6.678, 1.872, 8.556], [9.803, 2.257, 8.234], [6.895, 0.259, 6.231], [4.538, 8.988, 9.807], [7.234, 7.934, 15.953], [9.327, 6.002, 12.917], [10.271, 7.116, 8.446], [10.006, 3.238, 6.915], [-0.038, 8.521, 19.732], [5.395, 4.204, 12.714], [5.298, 10.439, 6.233], [5.978, 5.218, 10.535], [7.666, 1.538, 11.591], [10.113, 4.796, 7.361], [2.876, 5.554, 7.067], [8.895, 7.682, 9.104], [7.23, 1.881, 10.075], [5.945, 2.817, 14.876], [5.603, 9.677, 10.825], [5.803, 9.899, 12.429], [10.421, 2.544, 10.814], [8.03, 8.326, 7.9], [3.54, 5.58, 11.25], [1.516, 6.285, 6.482], [6.867, 8.975, 13.269], [10.079, 10.076, 10.71], [4.183, 9.732, 8.398], [4.359, 8.002, 14.94], [0.881, 2.665, 6.266], [4.234, 6.1, 6.343], [9.221, 8.881, 10.109], [0.72, 9.475, 11.695], [3.131, 8.955, 10.59], [2.308, 5.739, 10.24], [3.01, 3.944, 6.873], [10.464, 6.344, 7.022], [6.355, 4.455, 5.659], [4.367, 0.51, 7.436], [1.099, 3.241, 13.102], [0.356, 0.385, 9.568], [6.316, 6.348, 9.465], [2.219, 2.569, 7.185], [7.271, 3.165, 6.073], [0.396, 1.993, 9.38], [5.243, 7.568, 9.484], [9.401, 7.14, 6.016], [5.075, 1.674, 8.339], [5.267, 0.568, 17.786], [8.664, 8.708, 22.955], [8.777, 6.157, 17.862], [8.404, 0.596, 17.602], [5.164, 7.244, 21.562], [8.637, 4.606, 19.17], [1.664, -0.533, 21.375], [1.665, 1.992, 21.563], [6.914, -0.499, 23.331], [5.257, -0.856, 19.219], [7.168, 8.689, 19.131], [0.014, 3.41, 18.966], [6.913, 6.125, 21.852], [3.412, 4.752, 23.323], [0.055, 4.432, 16.265], [1.65, 4.467, 19.306], [1.664, 8.709, 22.956], [3.415, 7.56, 23.383], [8.662, -0.539, 21.372], [3.434, 7.21, 18.174], [8.446, 3.262, 17.41], [1.612, 5.847, 17.63], [-0.071, 0.626, 19.712], [6.757, 5.817, 19.512], [0.778, -0.881, 16.119], [3.414, -0.498, 23.326], [1.664, 7.242, 21.564], [3.431, 8.595, 19.638], [5.165, 4.718, 21.37], [6.162, 7.273, 14.426], [3.414, 0.877, 21.856], [8.664, 1.987, 21.567], [5.164, 3.461, 22.952], [6.911, 2.311, 23.382], [3.412, 6.128, 21.853], [6.862, 1.815, 18.154], [6.913, 7.559, 23.378], [-0.023, 7.221, 18.23], [3.348, 0.615, 19.659], [-0.085, 2.308, 23.382], [5.402, 3.174, 17.535], [5.165, 8.71, 22.955], [8.666, 7.238, 21.564], [-0.089, 4.75, 23.332], [8.8, -0.707, 19.28], [4.551, 5.518, 17.47], [8.667, 4.711, 21.371], [1.75, -0.639, 19.322], [1.658, 4.716, 21.373], [3.415, 2.311, 23.381], [3.248, 3.36, 19.025], [4.511, 4.084, 16.002], [-0.086, 6.122, 21.857], [9.4, 7.528, 12.616], [5.15, 4.471, 19.208], [9.699, 9.839, 14.909], [-0.085, 7.558, 23.383], [6.913, 4.752, 23.323], [3.416, 5.873, 19.734], [1.664, 3.46, 22.955], [6.913, 0.874, 21.857], [9.642, 8.936, 17.454], [6.965, 3.325, 19.509], [-0.086, 0.873, 21.856], [5.164, 1.994, 21.561], [1.47, 0.489, 17.539], [0.656, 7.491, 15.837], [6.953, 0.622, 19.777], [5.167, -0.532, 21.374], [8.664, 3.459, 22.955], [-0.088, -0.501, 23.327], [3.056, 2.729, 16.018], [2.36, 9.825, 14.942], [8.258, 9.554, 16.22], [2.488, 8.09, 13.009], [1.782, 8.441, 17.748], [1.527, 2.46, 14.812], [7.799, 5.668, 13.471], [8.475, 3.61, 14.834], [2.741, 5.358, 15.137], [3.469, 1.684, 17.842], [-0.123, 1.656, 18.022], [6.887, 3.899, 13.82], [5.109, 8.127, 17.834], [0.068, 5.726, 14.047], [5.938, 5.282, 15.011], [6.491, 0.861, 12.453], [-0.052, 5.83, 19.766], [1.072, 5.776, 15.539], [-0.119, 2.008, 15.955], [6.939, 7.184, 17.861], [8.904, 9.233, 13.239]]}, "run_times": ["melt and quench of 2 cells with the learned potential PET-MAD, 64 runs (164 atoms): 1,999 to 5,488 s each on 4 vCPUs (AMD EPYC, Intel Xeon).", "r²SCAN relaxation, 128 runs (164 atoms): 104 to 896 s each on 16 vCPUs (AMD EPYC, Intel Xeon).", "HSE06 single point, 4 runs (164 atoms): 408 to 715 s each on 16 vCPUs (AMD EPYC, Intel Xeon)."]}